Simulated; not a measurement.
{"formula": "Co4NiIr4", "space_group": "I4/mmm", "property": "orbital make-up of the electronic states", "method": {"name": "r²SCAN, with Löwdin's projections of the states", "program": "our DFT code", "known_error": "In our tests on 61 crystals, our DFT code and VASP agreed within 0.05 eV on a centre and 1 point on a share nine times in ten, but another choice of orbitals often changes a share by 10 to 60% of itself, and typically moves a centre by 0.1 eV, or by 0.3 for an early metal's d and 0.7 for a metal's p."}, "notes": ["Our DFT code projects the states on free atoms' orbitals, made orthogonal by Löwdin's method, and our own script averages over energy, so counts and shares are approximate.", "A shell's centre is the mean energy of the middle 80% of its filled states, over all its element's atoms, and its marks are the means around their 10% and 90% points. Its count includes its share of the bonds, so a formally empty shell has one too.", "Energies are from the Fermi level, and states are counted down to −12 eV. A shell may have gaps between its marks, so its centre is a mean and needn't be a level. Weight in a distant band can pull a mark far out, and the centre too.", "Densities of states are of both spins, and are converged to about 5%, except beside narrow peaks and in dips. Those at the Fermi level are averaged over about 0.1 eV, so beside a steep edge they take in its tail.", "The rest of the states lies in shells that aren't named, such as most elements' outer s, or in no orbital, as between the atoms. Most metals' empty p shells aren't projected on, so their neighbours' counts and shares take in part of that weight.", "These states are calculated without spin–orbit coupling, which would split Ir 5d.", "The remaining notes are on the crystal's structure and ground state.", "r²SCAN puts the magnetic metals Cr, Fe and Co too low in energy beside many of their compounds, so one that has been made can seem unstable, most of all where that element is among its competing phases.", "r²SCAN can give a metal moments that are too large, or that the real one lacks, and can choose the wrong order."], "values": {"filled_shells": {"Co 3d": {"electrons_per_atom": 7.7, "centre_eV": -2.78, "lower_mark_eV": -5.2, "upper_mark_eV": -0.7}, "Ni 3d": {"electrons_per_atom": 8.8, "centre_eV": -2.06, "lower_mark_eV": -4.5, "upper_mark_eV": -0.7}, "Ir 5d": {"electrons_per_atom": 7.9, "centre_eV": -3.95, "lower_mark_eV": -6.4, "upper_mark_eV": -0.9}}, "states_at_the_fermi_level_per_eV_per_atom": 0.99, "mean_states_per_eV_per_atom_in_ranges_from_the_fermi_level": {"−1.5 to 0 eV": 1.24, "−0.3 to 0 eV": 0.9, "0 to 0.3 eV": 1.16, "0 to 1.5 eV": 1.09}, "shares_at_the_fermi_level_percent": {"Co 3d": 49, "Ir 5d": 37, "Ni 3d": 8, "the rest": 6}, "states_at_the_fermi_level_per_eV_per_atom_of_its_element": {"Co 3d": 1.09, "Ni 3d": 0.7, "Ir 5d": 0.83}}, "structure": {"cell": {"a": 7.821, "c": 3.654}, "sites": [["Co", "8i", 0.339, 0, 0], ["Ni", "2a", 0, 0, 0], ["Ir", "8h", 0.3348, 0.3348, 0]], "relaxed_in": "r²SCAN", "starting_structure": "a calculated one from the Alexandria database"}, "ground_state": {"method": "r²SCAN", "program": "our DFT code", "energy_above_hull_meV_per_atom": 54, "magnetic_order": "antiferromagnetic"}, "notes_on_the_results": {"notes": ["Within 1.5 eV of the Fermi level the density of states, per eV and atom and averaged over about 0.1 eV, is highest (1.71) at −1.40 eV. Within 1.5 eV of the Fermi level it is lowest (0.39) at the upper end of that range."]}, "run_times": {"this_property": ["Our DFT code, r²SCAN single point with density of states (18 atoms, 250 k-points, 1,458-point k-mesh for the density of states, spin-polarised): 66 s on 16 vCPUs (AMD EPYC)."]}}